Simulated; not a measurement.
{"material": "amorphous Ba₀.₈Nb₀.₂O₁.₁₁N₀.₁₂ on 4H-SiC", "family": "amorphous insulators on GaN and silicon carbide", "design": {"channel": "4H-SiC", "host": "Ba", "guest": "Nb", "share": 0.2, "nitrogen": 0.1}, "what": "one periodic stack of amorphous Ba₀.₈Nb₀.₂O₁.₁₁N₀.₁₂ and 4H-SiC(0001), with two interfaces", "formula": "Ba32Nb8C120H24N6O55Si120", "method": "Quenched from the melt with the learned potential PET-MAD, and partly relaxed in r²SCAN with the channel's inner planes held. The barriers use this stack's line-up, HSE06 edges for the channel, and dielectric-dependent PBE0 edges for the vibrating glass. The channel is two mirrored halves, whose backs are capped with hydrogen and face each other across a gap.", "check_against_measurements": {"summary": "Barriers for holes were compared with 18 photoemission values from three groups, mostly of simple oxides on GaN. A change of insulator within one group's values was 0.63 eV off, against 1.03 eV for predicting no change, but among the metal oxides alone it was hardly better than predicting no change. Barriers for electrons failed the same check (1.6 eV off, no better than no change), and oxynitrides, the interface's own dipole and the other properties are unchecked.", "properties": {"barrier for holes": {"bar": "missed, with an error in a change of 0.63 eV, where 0.5 was allowed and predicting no change gives 1.03", "least_change_taken_as_resolved": "0.65 eV"}}, "failed": {"barrier for electrons": "an error in a change of 1.63 eV, against a bar of 0.50 and 1.60 for predicting no change"}}, "known_limit": "Against 12 measured cases on GaN and SiC, ten of this method's conduction edges were within about 0.8 eV, as often high as low. MgO's was about 3 eV too low, and that of an oxide of Al and Ti 1.5 eV too high. So a change in the barrier for electrons between insulators was no better than predicting none.", "caveats": ["By our own rule, a cell is partly crystallised if its cations' strongest Bragg peak is over half a perfect crystal's. Glassy ones have 0.15 to 0.4 of it, and some lie between.", "The hybrid's gaps of these glasses can miss those of real films by about 2 eV either way. Silica's is 9.9 eV against a measured 8.9 (Afanas'ev and Stesmans, 2000), and MgO's barriers on GaN are 2.3 eV for holes and 0.1 for electrons, against a measured 1.2 and 2.8 (Supardan and colleagues, 2019)."], "quench_ps": 13.8, "partly_crystallised": false, "strongest_bragg_peak_of_the_cations": 0.229, "barriers_ev": {"electrons": 0.002, "holes": 1.174}, "r2scan_gap_at_one_k_point_ev": 0.881, "largest_force_left_ev_angstrom": 0.313, "structure_from_learned_potential": {"lattice_angstrom": [[9.228, 5.328, 0.0], [-9.228, 5.328, 0.0], [0.0, 0.0, 51.718]], "sites_fractional": [["Si", 0.0001, 0.5017, 0.5219], ["Si", 0.1653, 0.8362, 0.5308], ["Si", 0.9978, 0.0009, 0.5199], ["Si", 0.1649, 0.331, 0.5318], ["Si", 0.331, 0.6643, 0.532], ["Si", 0.3334, 0.1641, 0.5313], ["Si", 0.4973, 0.4967, 0.5321], ["Si", 0.6602, 0.8312, 0.5306], ["Si", 0.5001, 0.9989, 0.5312], ["Si", 0.6668, 0.334, 0.5305], ["Si", 0.8332, 0.6722, 0.5306], ["Si", 0.8315, 0.1717, 0.5331], ["C", 0.1674, 0.6699, 0.5179], ["C", 0.3331, 0.9988, 0.5183], ["C", 0.1674, 0.1676, 0.5174], ["C", 0.3305, 0.4977, 0.5189], ["C", 0.496, 0.831, 0.518], ["C", 0.4986, 0.332, 0.5184], ["C", 0.6644, 0.6664, 0.5185], ["C", 0.8298, 0.0021, 0.5186], ["C", 0.6666, 0.1669, 0.5183], ["C", 0.8332, 0.5038, 0.5176], ["C", 0.9996, 0.8339, 0.5167], ["C", 0.9988, 0.3324, 0.5184], ["Si", 0.1684, 0.6683, 0.4807], ["Si", 0.3342, 0.0003, 0.4818], ["Si", 0.1689, 0.1683, 0.4805], ["Si", 0.3334, 0.4999, 0.4822], ["Si", 0.4988, 0.8323, 0.4817], ["Si", 0.4995, 0.3327, 0.4819], ["Si", 0.6652, 0.6661, 0.4819], ["Si", 0.8309, 0.0003, 0.4808], ["Si", 0.6662, 0.1664, 0.4819], ["Si", 0.832, 0.5003, 0.4806], ["Si", 0.0001, 0.8326, 0.4802], ["Si", 0.9995, 0.3323, 0.4809], ["C", 0.1667, 0.5, 0.4691], ["C", 0.3333, 0.8333, 0.4691], ["C", 0.1667, 1.0, 0.4691], ["C", 0.3333, 0.3333, 0.4691], ["C", 0.5, 0.6667, 0.4691], ["C", 0.5, 0.1667, 0.4691], ["C", 0.6667, 0.5, 0.4691], ["C", 0.8333, 0.8333, 0.4691], ["C", 0.6667, 1.0, 0.4691], ["C", 0.8333, 0.3333, 0.4691], ["C", 0.0, 0.6667, 0.4691], ["C", 0.0, 0.1667, 0.4691], ["Si", 0.1667, 0.5, 0.4325], ["Si", 0.3333, 0.8333, 0.4325], ["Si", 0.1667, 1.0, 0.4325], ["Si", 0.3333, 0.3333, 0.4325], ["Si", 0.5, 0.6667, 0.4325], ["Si", 0.5, 0.1667, 0.4325], ["Si", 0.6667, 0.5, 0.4325], ["Si", 0.8333, 0.8333, 0.4325], ["Si", 0.6667, 1.0, 0.4325], ["Si", 0.8333, 0.3333, 0.4325], ["Si", 0.0, 0.6667, 0.4325], ["Si", 0.0, 0.1667, 0.4325], ["C", 0.1667, 0.6667, 0.4203], ["C", 0.3333, 0.0, 0.4203], ["C", 0.1667, 0.1667, 0.4203], ["C", 0.3333, 0.5, 0.4203], ["C", 0.5, 0.8333, 0.4203], ["C", 0.5, 0.3333, 0.4203], ["C", 0.6667, 0.6667, 0.4203], ["C", 0.8333, 0.0, 0.4203], ["C", 0.6667, 0.1667, 0.4203], ["C", 0.8333, 0.5, 0.4203], ["C", 0.0, 0.8333, 0.4203], ["C", 0.0, 0.3333, 0.4203], ["Si", 0.1667, 0.6667, 0.3838], ["Si", 0.3333, 0.0, 0.3838], ["Si", 0.1667, 0.1667, 0.3838], ["Si", 0.3333, 0.5, 0.3838], ["Si", 0.5, 0.8333, 0.3838], ["Si", 0.5, 0.3333, 0.3838], ["Si", 0.6667, 0.6667, 0.3838], ["Si", 0.8333, 0.0, 0.3838], ["Si", 0.6667, 0.1667, 0.3838], ["Si", 0.8333, 0.5, 0.3838], ["Si", 0.0, 0.8333, 0.3838], ["Si", 0.0, 0.3333, 0.3838], ["C", 1.0, 0.5, 0.3718], ["C", 0.1667, 0.8333, 0.3718], ["C", 0.0, 0.0, 0.3718], ["C", 0.1667, 0.3333, 0.3718], ["C", 0.3333, 0.6667, 0.3718], ["C", 0.3333, 0.1667, 0.3718], ["C", 0.5, 0.5, 0.3718], ["C", 0.6667, 0.8333, 0.3718], ["C", 0.5, 1.0, 0.3718], ["C", 0.6667, 0.3333, 0.3718], ["C", 0.8333, 0.6667, 0.3718], ["C", 0.8333, 0.1667, 0.3718], ["Si", 1.0, 0.5, 0.3351], ["Si", 0.1667, 0.8333, 0.3351], ["Si", 0.0, 0.0, 0.3351], ["Si", 0.1667, 0.3333, 0.3351], ["Si", 0.3333, 0.6667, 0.3351], ["Si", 0.3333, 0.1667, 0.3351], ["Si", 0.5, 0.5, 0.3351], ["Si", 0.6667, 0.8333, 0.3351], ["Si", 0.5, 1.0, 0.3351], ["Si", 0.6667, 0.3333, 0.3351], ["Si", 0.8333, 0.6667, 0.3351], ["Si", 0.8333, 0.1667, 0.3351], ["C", 0.1667, 0.6667, 0.3229], ["C", 0.3333, 0.0, 0.3229], ["C", 0.1667, 0.1667, 0.3229], ["C", 0.3333, 0.5, 0.3229], ["C", 0.5, 0.8333, 0.3229], ["C", 0.5, 0.3333, 0.3229], ["C", 0.6667, 0.6667, 0.3229], ["C", 0.8333, 0.0, 0.3229], ["C", 0.6667, 0.1667, 0.3229], ["C", 0.8333, 0.5, 0.3229], ["C", 0.0, 0.8333, 0.3229], ["C", 0.0, 0.3333, 0.3229], ["H", 0.1667, 0.6667, 0.3023], ["H", 0.3333, 0.0, 0.3023], ["H", 0.1667, 0.1667, 0.3023], ["H", 0.3333, 0.5, 0.3023], ["H", 0.5, 0.8333, 0.3023], ["H", 0.5, 0.3333, 0.3023], ["H", 0.6667, 0.6667, 0.3023], ["H", 0.8333, 0.0, 0.3023], ["H", 0.6667, 0.1667, 0.3023], ["H", 0.8333, 0.5, 0.3023], ["H", 0.0, 0.8333, 0.3023], ["H", 0.0, 0.3333, 0.3023], ["Si", 0.999, 0.5042, 0.9989], ["Si", 0.1666, 0.8345, 0.9984], ["Si", 0.0004, 0.0042, 0.9983], ["Si", 0.1662, 0.3351, 0.0004], ["Si", 0.3301, 0.6671, 0.9974], ["Si", 0.3349, 0.165, 0.0011], ["Si", 0.5008, 0.501, 0.9993], ["Si", 0.6647, 0.8327, 0.9979], ["Si", 0.5047, 0.0037, 0.9987], ["Si", 0.6676, 0.3333, 0.0123], ["Si", 0.8282, 0.6684, 0.9993], ["Si", 0.8385, 0.1768, 0.9985], ["C", 0.1657, 0.6684, 0.0114], ["C", 0.3358, 0.0004, 0.0116], ["C", 0.1683, 0.1674, 0.0119], ["C", 0.3339, 0.5016, 0.0113], ["C", 0.4989, 0.8343, 0.0107], ["C", 0.4988, 0.333, 0.013], ["C", 0.6643, 0.6678, 0.0121], ["C", 0.8334, 0.0039, 0.0103], ["C", 0.6694, 0.1668, 0.0131], ["C", 0.8331, 0.5036, 0.013], ["C", 0.9986, 0.8355, 0.0108], ["C", 0.0018, 0.3386, 0.0121], ["Si", 0.1672, 0.667, 0.0479], ["Si", 0.3331, 0.9989, 0.0483], ["Si", 0.1661, 0.166, 0.0486], ["Si", 0.3336, 0.5014, 0.0481], ["Si", 0.4991, 0.8327, 0.0477], ["Si", 0.498, 0.3334, 0.05], ["Si", 0.6661, 0.6679, 0.0483], ["Si", 0.8336, 0.0005, 0.0476], ["Si", 0.6672, 0.1645, 0.0499], ["Si", 0.8353, 0.5026, 0.0498], ["Si", 0.9996, 0.8342, 0.0479], ["Si", 0.0009, 0.3345, 0.0484], ["C", 0.1667, 0.5, 0.0608], ["C", 0.3333, 0.8333, 0.0608], ["C", 0.1667, 1.0, 0.0608], ["C", 0.3333, 0.3333, 0.0608], ["C", 0.5, 0.6667, 0.0608], ["C", 0.5, 0.1667, 0.0608], ["C", 0.6667, 0.5, 0.0608], ["C", 0.8333, 0.8333, 0.0608], ["C", 0.6667, 1.0, 0.0608], ["C", 0.8333, 0.3333, 0.0608], ["C", 0.0, 0.6667, 0.0608], ["C", 0.0, 0.1667, 0.0608], ["Si", 0.1667, 0.5, 0.0974], ["Si", 0.3333, 0.8333, 0.0974], ["Si", 0.1667, 1.0, 0.0974], ["Si", 0.3333, 0.3333, 0.0974], ["Si", 0.5, 0.6667, 0.0974], ["Si", 0.5, 0.1667, 0.0974], ["Si", 0.6667, 0.5, 0.0974], ["Si", 0.8333, 0.8333, 0.0974], ["Si", 0.6667, 1.0, 0.0974], ["Si", 0.8333, 0.3333, 0.0974], ["Si", 0.0, 0.6667, 0.0974], ["Si", 0.0, 0.1667, 0.0974], ["C", 0.1667, 0.6667, 0.1096], ["C", 0.3333, 0.0, 0.1096], ["C", 0.1667, 0.1667, 0.1096], ["C", 0.3333, 0.5, 0.1096], ["C", 0.5, 0.8333, 0.1096], ["C", 0.5, 0.3333, 0.1096], ["C", 0.6667, 0.6667, 0.1096], ["C", 0.8333, 0.0, 0.1096], ["C", 0.6667, 0.1667, 0.1096], ["C", 0.8333, 0.5, 0.1096], ["C", 0.0, 0.8333, 0.1096], ["C", 0.0, 0.3333, 0.1096], ["Si", 0.1667, 0.6667, 0.1461], ["Si", 0.3333, 0.0, 0.1461], ["Si", 0.1667, 0.1667, 0.1461], ["Si", 0.3333, 0.5, 0.1461], ["Si", 0.5, 0.8333, 0.1461], ["Si", 0.5, 0.3333, 0.1461], ["Si", 0.6667, 0.6667, 0.1461], ["Si", 0.8333, 0.0, 0.1461], ["Si", 0.6667, 0.1667, 0.1461], ["Si", 0.8333, 0.5, 0.1461], ["Si", 0.0, 0.8333, 0.1461], ["Si", 0.0, 0.3333, 0.1461], ["C", 1.0, 0.5, 0.1581], ["C", 0.1667, 0.8333, 0.1581], ["C", 0.0, 0.0, 0.1581], ["C", 0.1667, 0.3333, 0.1581], ["C", 0.3333, 0.6667, 0.1581], ["C", 0.3333, 0.1667, 0.1581], ["C", 0.5, 0.5, 0.1581], ["C", 0.6667, 0.8333, 0.1581], ["C", 0.5, 1.0, 0.1581], ["C", 0.6667, 0.3333, 0.1581], ["C", 0.8333, 0.6667, 0.1581], ["C", 0.8333, 0.1667, 0.1581], ["Si", 1.0, 0.5, 0.1947], ["Si", 0.1667, 0.8333, 0.1947], ["Si", 0.0, 0.0, 0.1947], ["Si", 0.1667, 0.3333, 0.1947], ["Si", 0.3333, 0.6667, 0.1947], ["Si", 0.3333, 0.1667, 0.1947], ["Si", 0.5, 0.5, 0.1947], ["Si", 0.6667, 0.8333, 0.1947], ["Si", 0.5, 1.0, 0.1947], ["Si", 0.6667, 0.3333, 0.1947], ["Si", 0.8333, 0.6667, 0.1947], ["Si", 0.8333, 0.1667, 0.1947], ["C", 0.1667, 0.6667, 0.2069], ["C", 0.3333, 0.0, 0.2069], ["C", 0.1667, 0.1667, 0.2069], ["C", 0.3333, 0.5, 0.2069], ["C", 0.5, 0.8333, 0.2069], ["C", 0.5, 0.3333, 0.2069], ["C", 0.6667, 0.6667, 0.2069], ["C", 0.8333, 0.0, 0.2069], ["C", 0.6667, 0.1667, 0.2069], ["C", 0.8333, 0.5, 0.2069], ["C", 0.0, 0.8333, 0.2069], ["C", 0.0, 0.3333, 0.2069], ["H", 0.1667, 0.6667, 0.2276], ["H", 0.3333, 0.0, 0.2276], ["H", 0.1667, 0.1667, 0.2276], ["H", 0.3333, 0.5, 0.2276], ["H", 0.5, 0.8333, 0.2276], ["H", 0.5, 0.3333, 0.2276], ["H", 0.6667, 0.6667, 0.2276], ["H", 0.8333, 0.0, 0.2276], ["H", 0.6667, 0.1667, 0.2276], ["H", 0.8333, 0.5, 0.2276], ["H", 0.0, 0.8333, 0.2276], ["H", 0.0, 0.3333, 0.2276], ["Ba", 0.4074, 0.4348, 0.6729], ["O", 0.5757, 0.0355, 0.6889], ["O", 0.6883, 0.3526, 0.561], ["O", 0.1479, 0.8313, 0.5616], ["Nb", 0.7435, 0.3456, 0.8921], ["N", 0.0296, 0.0593, 0.7867], ["Nb", 0.1458, 0.0545, 0.6489], ["Ba", 0.2684, 0.9138, 0.8184], ["O", 0.7542, 0.3769, 0.8562], ["O", 0.5082, 0.9975, 0.5627], ["O", 0.0051, 0.6679, 0.8108], ["O", 0.1651, 0.0499, 0.9216], ["Ba", 0.4983, 0.8331, 0.6532], ["O", 0.8297, 0.236, 0.898], ["Ba", 0.6437, 0.4032, 0.8122], ["O", 0.3485, 0.5597, 0.7417], ["Ba", 0.2833, 0.2925, 0.771], ["O", 0.5581, 0.6984, 0.6965], ["O", 0.0167, 0.0245, 0.966], ["O", 0.991, 0.9798, 0.6716], ["Ba", 0.362, 0.9589, 0.9324], ["O", 0.1723, 0.8439, 0.9674], ["O", 0.1588, 0.2093, 0.6296], ["Ba", 0.545, 0.0813, 0.7663], ["O", 0.2703, 0.4394, 0.865], ["O", 0.1967, 0.6899, 0.9016], ["Ba", 0.7459, 0.0219, 0.9346], ["N", 0.6022, 0.0595, 0.6143], ["O", 0.6597, 0.8449, 0.5618], ["Ba", 0.0126, 0.5574, 0.6887], ["O", 0.6657, 0.4731, 0.6839], ["Ba", 0.1009, 0.5569, 0.77], ["O", 0.752, 0.4764, 0.6215], ["Ba", 0.5186, 0.2496, 0.5954], ["O", 0.9746, 0.506, 0.9684], ["O", 0.8984, 0.3001, 0.6772], ["Ba", 0.3645, 0.0279, 0.7099], ["O", 0.8099, 0.9625, 0.6065], ["Ba", 0.8075, 0.0784, 0.7067], ["O", 0.265, 0.842, 0.7701], ["Ba", 0.0202, 0.824, 0.7595], ["O", 0.3359, 0.7263, 0.8439], ["Nb", 0.896, 0.1242, 0.7884], ["Nb", 0.6913, 0.0176, 0.5863], ["Ba", 0.8467, 0.7919, 0.8182], ["O", 0.5735, 0.6309, 0.8327], ["O", 0.8369, 0.2013, 0.9678], ["Ba", 0.5307, 0.733, 0.7836], ["O", 0.3212, 0.6569, 0.966], ["O", 0.3137, 0.6611, 0.5628], ["Ba", 0.3168, 0.2136, 0.8807], ["O", 0.5531, 0.8734, 0.7395], ["O", 0.3819, 0.3293, 0.8266], ["Ba", 0.774, 0.6825, 0.6554], ["O", 0.1584, 0.3196, 0.9686], ["O", 0.4959, 0.4947, 0.5631], ["O", 0.2968, 0.7306, 0.698], ["O", 0.9562, 0.597, 0.7335], ["Ba", 0.0508, 0.0291, 0.5814], ["Ba", 0.2969, 0.831, 0.5964], ["Ba", 0.0489, 0.5022, 0.8415], ["O", 0.1181, 0.5332, 0.619], ["Nb", 0.3506, 0.8022, 0.8782], ["O", 0.5593, 0.2565, 0.907], ["O", 0.2721, 0.3335, 0.9236], ["O", 0.3238, 0.1316, 0.6663], ["O", 0.3451, 0.1744, 0.9682], ["Ba", 0.6767, 0.6714, 0.5949], ["O", 0.1213, 0.9176, 0.6244], ["Ba", 0.6665, 0.5003, 0.7331], ["Ba", 0.4767, 0.6248, 0.9349], ["N", 0.345, 0.9679, 0.8714], ["O", 0.5358, 0.1316, 0.813], ["Ba", 0.2959, 0.474, 0.5981], ["O", 0.2833, 0.5143, 0.8048], ["Nb", 0.2017, 0.1858, 0.9478], ["O", 0.1454, 0.3027, 0.5622], ["O", 0.5222, 0.8606, 0.899], ["Ba", 0.0837, 0.4548, 0.932], ["Ba", 0.9827, 0.7687, 0.9339], ["O", 0.9433, 0.2883, 0.8096], ["O", 0.8491, 0.5069, 0.9124], ["Ba", 0.9288, 0.5221, 0.5865], ["Ba", 0.9473, 0.2678, 0.6314], ["O", 0.8134, 0.6487, 0.9685], ["N", 0.516, 0.613, 0.6385], ["Nb", 0.4343, 0.718, 0.7189], ["O", 0.8527, 0.6899, 0.5612], ["O", 0.7239, 0.6612, 0.7782], ["O", 0.5044, 0.4776, 0.9687], ["Ba", 0.6596, 0.0728, 0.8446], ["Ba", 0.6444, 0.2599, 0.6598], ["O", 0.8514, 0.1672, 0.7554], ["O", 0.7314, 0.9695, 0.8055], ["O", 0.6612, 0.8238, 0.9667], ["O", 0.5309, 0.033, 0.968], ["Nb", 0.3744, 0.4967, 0.8345], ["Ba", 0.6792, 0.3743, 0.955], ["N", 0.8305, 0.1741, 0.566], ["O", 0.3181, 0.1535, 0.5622], ["N", 0.4572, 0.2424, 0.746]]}, "structure_after_r2scan": {"lattice_angstrom": [[9.228, 5.328, 0.0], [-9.228, 5.328, 0.0], [0.0, 0.0, 51.718]], "sites_fractional": [["Si", 0.0001, 0.5008, 0.5225], ["Si", 0.1677, 0.8358, 0.5311], ["Si", 0.998, 0.0003, 0.521], ["Si", 0.1637, 0.3275, 0.5315], ["Si", 0.3302, 0.6613, 0.5317], ["Si", 0.3349, 0.1643, 0.5313], ["Si", 0.4976, 0.4964, 0.532], ["Si", 0.6605, 0.8298, 0.5308], ["Si", 0.5008, 0.9979, 0.5314], ["Si", 0.6649, 0.3327, 0.5305], ["Si", 0.8344, 0.6705, 0.5311], ["Si", 0.831, 0.1719, 0.533], ["C", 0.1671, 0.6687, 0.5179], ["C", 0.3344, 0.9986, 0.5184], ["C", 0.1678, 0.1657, 0.5172], ["C", 0.3302, 0.4958, 0.5188], ["C", 0.4962, 0.8298, 0.5182], ["C", 0.4985, 0.3321, 0.5182], ["C", 0.6658, 0.6659, 0.5188], ["C", 0.8301, 0.0016, 0.5188], ["C", 0.6659, 0.1662, 0.5183], ["C", 0.8328, 0.5022, 0.5177], ["C", 0.0004, 0.8336, 0.5172], ["C", 0.999, 0.3321, 0.5183], ["Si", 0.1682, 0.668, 0.4809], ["Si", 0.3344, 0.0002, 0.482], ["Si", 0.1688, 0.1677, 0.4806], ["Si", 0.3333, 0.4994, 0.4822], ["Si", 0.4988, 0.8318, 0.4819], ["Si", 0.4994, 0.3324, 0.482], ["Si", 0.6656, 0.666, 0.4821], ["Si", 0.8311, 0.0001, 0.481], ["Si", 0.6659, 0.1662, 0.482], ["Si", 0.832, 0.5, 0.4808], ["Si", 0.0003, 0.8328, 0.4805], ["Si", 0.9996, 0.3325, 0.481], ["C", 0.1667, 0.5, 0.4691], ["C", 0.3333, 0.8333, 0.4691], ["C", 0.1667, 1.0, 0.4691], ["C", 0.3333, 0.3333, 0.4691], ["C", 0.5, 0.6667, 0.4691], ["C", 0.5, 0.1667, 0.4691], ["C", 0.6667, 0.5, 0.4691], ["C", 0.8333, 0.8333, 0.4691], ["C", 0.6667, 1.0, 0.4691], ["C", 0.8333, 0.3333, 0.4691], ["C", 0.0, 0.6667, 0.4691], ["C", 0.0, 0.1667, 0.4691], ["Si", 0.1667, 0.5, 0.4325], ["Si", 0.3333, 0.8333, 0.4325], ["Si", 0.1667, 1.0, 0.4325], ["Si", 0.3333, 0.3333, 0.4325], ["Si", 0.5, 0.6667, 0.4325], ["Si", 0.5, 0.1667, 0.4325], ["Si", 0.6667, 0.5, 0.4325], ["Si", 0.8333, 0.8333, 0.4325], ["Si", 0.6667, 1.0, 0.4325], ["Si", 0.8333, 0.3333, 0.4325], ["Si", 0.0, 0.6667, 0.4325], ["Si", 0.0, 0.1667, 0.4325], ["C", 0.1667, 0.6667, 0.4203], ["C", 0.3333, 0.0, 0.4203], ["C", 0.1667, 0.1667, 0.4203], ["C", 0.3333, 0.5, 0.4203], ["C", 0.5, 0.8333, 0.4203], ["C", 0.5, 0.3333, 0.4203], ["C", 0.6667, 0.6667, 0.4203], ["C", 0.8333, 0.0, 0.4203], ["C", 0.6667, 0.1667, 0.4203], ["C", 0.8333, 0.5, 0.4203], ["C", 0.0, 0.8333, 0.4203], ["C", 0.0, 0.3333, 0.4203], ["Si", 0.1667, 0.6667, 0.3838], ["Si", 0.3333, 0.0, 0.3838], ["Si", 0.1667, 0.1667, 0.3838], ["Si", 0.3333, 0.5, 0.3838], ["Si", 0.5, 0.8333, 0.3838], ["Si", 0.5, 0.3333, 0.3838], ["Si", 0.6667, 0.6667, 0.3838], ["Si", 0.8333, 0.0, 0.3838], ["Si", 0.6667, 0.1667, 0.3838], ["Si", 0.8333, 0.5, 0.3838], ["Si", 0.0, 0.8333, 0.3838], ["Si", 0.0, 0.3333, 0.3838], ["C", 1.0, 0.5, 0.3718], ["C", 0.1667, 0.8333, 0.3718], ["C", 0.0, 0.0, 0.3718], ["C", 0.1667, 0.3333, 0.3718], ["C", 0.3333, 0.6667, 0.3718], ["C", 0.3333, 0.1667, 0.3718], ["C", 0.5, 0.5, 0.3718], ["C", 0.6667, 0.8333, 0.3718], ["C", 0.5, 1.0, 0.3718], ["C", 0.6667, 0.3333, 0.3718], ["C", 0.8333, 0.6667, 0.3718], ["C", 0.8333, 0.1667, 0.3718], ["Si", 1.0, 0.5, 0.3351], ["Si", 0.1667, 0.8333, 0.3351], ["Si", 0.0, 0.0, 0.3351], ["Si", 0.1667, 0.3333, 0.3351], ["Si", 0.3333, 0.6667, 0.3351], ["Si", 0.3333, 0.1667, 0.3351], ["Si", 0.5, 0.5, 0.3351], ["Si", 0.6667, 0.8333, 0.3351], ["Si", 0.5, 1.0, 0.3351], ["Si", 0.6667, 0.3333, 0.3351], ["Si", 0.8333, 0.6667, 0.3351], ["Si", 0.8333, 0.1667, 0.3351], ["C", 0.1667, 0.6667, 0.3229], ["C", 0.3333, 0.0, 0.3229], ["C", 0.1667, 0.1667, 0.3229], ["C", 0.3333, 0.5, 0.3229], ["C", 0.5, 0.8333, 0.3229], ["C", 0.5, 0.3333, 0.3229], ["C", 0.6667, 0.6667, 0.3229], ["C", 0.8333, 0.0, 0.3229], ["C", 0.6667, 0.1667, 0.3229], ["C", 0.8333, 0.5, 0.3229], ["C", 0.0, 0.8333, 0.3229], ["C", 0.0, 0.3333, 0.3229], ["H", 0.1667, 0.6667, 0.3023], ["H", 0.3333, 0.0, 0.3023], ["H", 0.1667, 0.1667, 0.3023], ["H", 0.3333, 0.5, 0.3023], ["H", 0.5, 0.8333, 0.3023], ["H", 0.5, 0.3333, 0.3023], ["H", 0.6667, 0.6667, 0.3023], ["H", 0.8333, 0.0, 0.3023], ["H", 0.6667, 0.1667, 0.3023], ["H", 0.8333, 0.5, 0.3023], ["H", 0.0, 0.8333, 0.3023], ["H", 0.0, 0.3333, 0.3023], ["Si", 0.998, 0.502, 0.9992], ["Si", 0.1624, 0.8316, 0.999], ["Si", 0.9991, 0.003, 0.9986], ["Si", 0.166, 0.3334, 0.0002], ["Si", 0.3303, 0.6669, 0.9973], ["Si", 0.3346, 0.164, 0.0012], ["Si", 0.5004, 0.4998, 0.999], ["Si", 0.6639, 0.831, 0.9975], ["Si", 0.5032, 0.0025, 0.9985], ["Si", 0.6665, 0.3323, 0.0112], ["Si", 0.8255, 0.6643, 0.9999], ["Si", 0.8371, 0.1758, 0.9986], ["C", 0.1653, 0.6673, 0.0114], ["C", 0.3335, 0.998, 0.0115], ["C", 0.1677, 0.1662, 0.012], ["C", 0.3335, 0.5009, 0.011], ["C", 0.4989, 0.8337, 0.0106], ["C", 0.4983, 0.3322, 0.0131], ["C", 0.663, 0.6669, 0.0122], ["C", 0.832, 0.0027, 0.0102], ["C", 0.6676, 0.1658, 0.0131], ["C", 0.8325, 0.5014, 0.0134], ["C", 0.9959, 0.8337, 0.0111], ["C", 0.0018, 0.3369, 0.0121], ["Si", 0.1671, 0.6666, 0.0479], ["Si", 0.3328, 0.9984, 0.0482], ["Si", 0.166, 0.1656, 0.0485], ["Si", 0.3336, 0.5013, 0.0479], ["Si", 0.4991, 0.8326, 0.0475], ["Si", 0.4982, 0.3333, 0.05], ["Si", 0.6656, 0.6676, 0.0483], ["Si", 0.8333, 0.0002, 0.0475], ["Si", 0.667, 0.1646, 0.0497], ["Si", 0.8349, 0.5018, 0.0499], ["Si", 0.9989, 0.8339, 0.048], ["Si", 0.001, 0.3342, 0.0483], ["C", 0.1667, 0.5, 0.0608], ["C", 0.3333, 0.8333, 0.0608], ["C", 0.1667, 1.0, 0.0608], ["C", 0.3333, 0.3333, 0.0608], ["C", 0.5, 0.6667, 0.0608], ["C", 0.5, 0.1667, 0.0608], ["C", 0.6667, 0.5, 0.0608], ["C", 0.8333, 0.8333, 0.0608], ["C", 0.6667, 1.0, 0.0608], ["C", 0.8333, 0.3333, 0.0608], ["C", 0.0, 0.6667, 0.0608], ["C", 0.0, 0.1667, 0.0608], ["Si", 0.1667, 0.5, 0.0974], ["Si", 0.3333, 0.8333, 0.0974], ["Si", 0.1667, 1.0, 0.0974], ["Si", 0.3333, 0.3333, 0.0974], ["Si", 0.5, 0.6667, 0.0974], ["Si", 0.5, 0.1667, 0.0974], ["Si", 0.6667, 0.5, 0.0974], ["Si", 0.8333, 0.8333, 0.0974], ["Si", 0.6667, 1.0, 0.0974], ["Si", 0.8333, 0.3333, 0.0974], ["Si", 0.0, 0.6667, 0.0974], ["Si", 0.0, 0.1667, 0.0974], ["C", 0.1667, 0.6667, 0.1096], ["C", 0.3333, 0.0, 0.1096], ["C", 0.1667, 0.1667, 0.1096], ["C", 0.3333, 0.5, 0.1096], ["C", 0.5, 0.8333, 0.1096], ["C", 0.5, 0.3333, 0.1096], ["C", 0.6667, 0.6667, 0.1096], ["C", 0.8333, 0.0, 0.1096], ["C", 0.6667, 0.1667, 0.1096], ["C", 0.8333, 0.5, 0.1096], ["C", 0.0, 0.8333, 0.1096], ["C", 0.0, 0.3333, 0.1096], ["Si", 0.1667, 0.6667, 0.1461], ["Si", 0.3333, 0.0, 0.1461], ["Si", 0.1667, 0.1667, 0.1461], ["Si", 0.3333, 0.5, 0.1461], ["Si", 0.5, 0.8333, 0.1461], ["Si", 0.5, 0.3333, 0.1461], ["Si", 0.6667, 0.6667, 0.1461], ["Si", 0.8333, 0.0, 0.1461], ["Si", 0.6667, 0.1667, 0.1461], ["Si", 0.8333, 0.5, 0.1461], ["Si", 0.0, 0.8333, 0.1461], ["Si", 0.0, 0.3333, 0.1461], ["C", 1.0, 0.5, 0.1581], ["C", 0.1667, 0.8333, 0.1581], ["C", 0.0, 0.0, 0.1581], ["C", 0.1667, 0.3333, 0.1581], ["C", 0.3333, 0.6667, 0.1581], ["C", 0.3333, 0.1667, 0.1581], ["C", 0.5, 0.5, 0.1581], ["C", 0.6667, 0.8333, 0.1581], ["C", 0.5, 1.0, 0.1581], ["C", 0.6667, 0.3333, 0.1581], ["C", 0.8333, 0.6667, 0.1581], ["C", 0.8333, 0.1667, 0.1581], ["Si", 1.0, 0.5, 0.1947], ["Si", 0.1667, 0.8333, 0.1947], ["Si", 0.0, 0.0, 0.1947], ["Si", 0.1667, 0.3333, 0.1947], ["Si", 0.3333, 0.6667, 0.1947], ["Si", 0.3333, 0.1667, 0.1947], ["Si", 0.5, 0.5, 0.1947], ["Si", 0.6667, 0.8333, 0.1947], ["Si", 0.5, 1.0, 0.1947], ["Si", 0.6667, 0.3333, 0.1947], ["Si", 0.8333, 0.6667, 0.1947], ["Si", 0.8333, 0.1667, 0.1947], ["C", 0.1667, 0.6667, 0.2069], ["C", 0.3333, 0.0, 0.2069], ["C", 0.1667, 0.1667, 0.2069], ["C", 0.3333, 0.5, 0.2069], ["C", 0.5, 0.8333, 0.2069], ["C", 0.5, 0.3333, 0.2069], ["C", 0.6667, 0.6667, 0.2069], ["C", 0.8333, 0.0, 0.2069], ["C", 0.6667, 0.1667, 0.2069], ["C", 0.8333, 0.5, 0.2069], ["C", 0.0, 0.8333, 0.2069], ["C", 0.0, 0.3333, 0.2069], ["H", 0.1667, 0.6667, 0.2276], ["H", 0.3333, 0.0, 0.2276], ["H", 0.1667, 0.1667, 0.2276], ["H", 0.3333, 0.5, 0.2276], ["H", 0.5, 0.8333, 0.2276], ["H", 0.5, 0.3333, 0.2276], ["H", 0.6667, 0.6667, 0.2276], ["H", 0.8333, 0.0, 0.2276], ["H", 0.6667, 0.1667, 0.2276], ["H", 0.8333, 0.5, 0.2276], ["H", 0.0, 0.8333, 0.2276], ["H", 0.0, 0.3333, 0.2276], ["Ba", 0.3792, 0.4291, 0.6699], ["O", 0.5988, 0.0175, 0.6938], ["O", 0.6808, 0.351, 0.5611], ["O", 0.1568, 0.8324, 0.5621], ["Nb", 0.7729, 0.3763, 0.8903], ["N", 0.0838, 0.0319, 0.7983], ["Nb", 0.169, 0.0484, 0.6518], ["Ba", 0.3139, 0.9387, 0.8191], ["O", 0.8101, 0.4161, 0.8552], ["O", 0.5099, 0.9944, 0.5629], ["O", 0.0552, 0.6701, 0.8099], ["O", 0.1697, 0.0385, 0.9227], ["Ba", 0.5086, 0.8324, 0.6556], ["O", 0.8348, 0.2475, 0.8989], ["Ba", 0.6824, 0.3895, 0.81], ["O", 0.4016, 0.5444, 0.7449], ["Ba", 0.3152, 0.269, 0.7716], ["O", 0.5917, 0.6615, 0.6981], ["O", 0.014, 0.0224, 0.9662], ["O", 0.9997, 0.968, 0.6709], ["Ba", 0.3412, 0.9082, 0.9347], ["O", 0.1561, 0.8365, 0.9679], ["O", 0.1912, 0.212, 0.6339], ["Ba", 0.6027, 0.0688, 0.7688], ["O", 0.3002, 0.4172, 0.864], ["O", 0.2641, 0.6717, 0.9031], ["Ba", 0.7449, 0.0235, 0.9344], ["N", 0.6138, 0.0533, 0.6149], ["O", 0.6587, 0.8408, 0.5621], ["Ba", 0.0258, 0.5343, 0.6932], ["O", 0.7592, 0.4816, 0.6873], ["Ba", 0.1726, 0.5804, 0.7694], ["O", 0.7424, 0.4696, 0.621], ["Ba", 0.5202, 0.239, 0.5967], ["O", 0.9731, 0.5024, 0.9687], ["O", 0.9167, 0.2756, 0.6796], ["Ba", 0.3854, 0.9991, 0.7185], ["O", 0.8276, 0.9675, 0.6046], ["Ba", 0.8389, 0.0651, 0.7103], ["O", 0.3194, 0.8503, 0.7677], ["Ba", 0.0284, 0.7953, 0.7659], ["O", 0.3684, 0.7382, 0.8426], ["Nb", 0.9473, 0.0932, 0.797], ["Nb", 0.6989, 0.0161, 0.5858], ["Ba", 0.8825, 0.759, 0.8269], ["O", 0.6004, 0.5857, 0.8345], ["O", 0.8349, 0.2017, 0.9679], ["Ba", 0.5763, 0.7214, 0.788], ["O", 0.3232, 0.6625, 0.9658], ["O", 0.3102, 0.6522, 0.5625], ["Ba", 0.3288, 0.191, 0.882], ["O", 0.6066, 0.8524, 0.7417], ["O", 0.4053, 0.2827, 0.8263], ["Ba", 0.7785, 0.6649, 0.6578], ["O", 0.1602, 0.3163, 0.9685], ["O", 0.4962, 0.4952, 0.5629], ["O", 0.3311, 0.6967, 0.7025], ["O", 0.9849, 0.577, 0.7386], ["Ba", 0.0656, 0.0114, 0.5824], ["Ba", 0.3064, 0.8184, 0.5965], ["Ba", 0.099, 0.5024, 0.8408], ["O", 0.106, 0.4978, 0.6194], ["Nb", 0.3977, 0.8011, 0.8777], ["O", 0.5864, 0.3086, 0.903], ["O", 0.2656, 0.32, 0.9233], ["O", 0.3359, 0.1179, 0.672], ["O", 0.3472, 0.1726, 0.9686], ["Ba", 0.6758, 0.6632, 0.5954], ["O", 0.1596, 0.9249, 0.6255], ["Ba", 0.6938, 0.4906, 0.7343], ["Ba", 0.4721, 0.6142, 0.9337], ["N", 0.3744, 0.961, 0.8759], ["O", 0.5915, 0.1198, 0.8152], ["Ba", 0.2929, 0.4589, 0.5971], ["O", 0.3205, 0.4885, 0.805], ["Nb", 0.2021, 0.1784, 0.9481], ["O", 0.1397, 0.2916, 0.5616], ["O", 0.583, 0.8609, 0.8938], ["Ba", 0.0835, 0.4498, 0.9328], ["Ba", 0.9608, 0.7802, 0.936], ["O", 0.9744, 0.2458, 0.8197], ["O", 0.8829, 0.5318, 0.9116], ["Ba", 0.9194, 0.4952, 0.5874], ["Ba", 0.9511, 0.2352, 0.6334], ["O", 0.8052, 0.6374, 0.9693], ["N", 0.5029, 0.6079, 0.6379], ["Nb", 0.4816, 0.6969, 0.7214], ["O", 0.8574, 0.6865, 0.5618], ["O", 0.7617, 0.6436, 0.7827], ["O", 0.5034, 0.4746, 0.9684], ["Ba", 0.7218, 0.0801, 0.8487], ["Ba", 0.6569, 0.2439, 0.6654], ["O", 0.9115, 0.1282, 0.7626], ["O", 0.7815, 0.937, 0.8133], ["O", 0.6624, 0.8216, 0.9661], ["O", 0.5276, 0.0301, 0.9676], ["Nb", 0.403, 0.4519, 0.8339], ["Ba", 0.6809, 0.3711, 0.9535], ["N", 0.8289, 0.1801, 0.5659], ["O", 0.3221, 0.1561, 0.5623], ["N", 0.5054, 0.2277, 0.75]]}, "definitions": "The barrier for holes is the channel's valence edge less the insulator's, and that for electrons is the insulator's conduction edge less the channel's. By our own rule, the glass's valence edge passes over one filled level for every 20 anions, which in oxides usually puts it 0.2 to 0.7 eV under the highest, and with nitrogen can put it further. Its conduction edge passes over up to as many empty levels that are spread over fewer than ten atoms.", "run_times": ["r²SCAN and HSE06 on the channel's crystal (8 atoms): 8 s on 16 vCPUs (Intel Xeon).", "melt, quench and vibrations of the glass with PET-MAD, 6 runs (90 atoms): 1,623 to 1,801 s each on 4 vCPUs (AMD EPYC).", "r²SCAN relaxation of the glass in the DFT code, 6 runs (90 atoms): 170 to 760 s each on 16 vCPUs (AMD EPYC, Intel Xeon).", "levels of the glass in the DFT code, once with HSE06 and twice with dielectric-dependent PBE0, 6 runs (90 atoms): 284 to 591 s each on 16 vCPUs (AMD EPYC, Intel Xeon).", "melt and quench of the insulator on the channel with PET-MAD, 10 runs (269 atoms): 977 to 3,625 s each on 16 vCPUs (AMD EPYC).", "r²SCAN relaxation of the stack in the DFT code, 10 runs (365 atoms): 337 to 816 s each on 16 vCPUs (AMD EPYC, Intel Xeon)."]}